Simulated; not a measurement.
{"formula": "BaYCoMnO5", "space_group": "P4mm", "property": "electric field gradients and quadrupole couplings", "method": {"name": "r²SCAN+U (U = 2.3 eV on Co and 1.7 eV on Mn)", "program": "dft", "known_error": "In our tests on 74 crystals, none a known magnet or with a U, 83 quadrupole couplings lay typically 10% from the measured ones, but small ones can be far off, and in four salts with nearly degenerate d orbitals Fe's Mössbauer splittings were mostly 1.6 to 3 times too large."}, "notes": ["The gradients are for atoms at rest. Vzz is the tensor's principal value of largest size. A coupling is the size of eQVzz/h, for the isotope's tabulated quadrupole moment Q (Stone, IAEA, INDC(NDS)-0833, 2021). A site's number counts its element's sites in the structure's order.", "The gradients are those of the magnetic state, whose order, uneven filling of the orbitals or slight distortion can give a site a gradient or an asymmetry that the structure's symmetry forbids. Where it makes a site's atoms differ, the largest is given. An NQR line leaves out the hyperfine field of that order, which would split it.", "The remaining notes are on the crystal's structure and ground state.", "r²SCAN+U can choose the wrong magnetic order, or give one to a crystal that really has none.", "With a U, an order of the d orbitals can distort a crystal far more than it really does."], "caution": "Some of these results are doubtful; see the notes after them.", "values": {"sites": {"Ba": {"Vzz_1e21_V_per_m2": 11.1, "asymmetry": 0.11, "isotope": "137Ba", "quadrupole_coupling_size_MHz": 63.6, "highest_NQR_line_MHz": 31.9}, "Y": {"Vzz_1e21_V_per_m2": -0.58, "asymmetry": 0.47}, "Co": {"Vzz_1e21_V_per_m2": 7.64, "asymmetry": 0.84, "Vzz_axis": "along c (towards a neighbouring O)", "isotope": "59Co", "quadrupole_coupling_size_MHz": 77.6, "highest_NQR_line_MHz": 15.4}, "Mn": {"Vzz_1e21_V_per_m2": -1.7, "asymmetry": 0.01, "isotope": "55Mn", "quadrupole_coupling_size_MHz": 13.5, "highest_NQR_line_MHz": 4.06}, "O1": {"Vzz_1e21_V_per_m2": 5.33, "asymmetry": 0.36, "isotope": "17O", "quadrupole_coupling_size_MHz": 3.3, "highest_NQR_line_MHz": 0.966}, "O2": {"Vzz_1e21_V_per_m2": 7.14, "asymmetry": 0.38, "isotope": "17O", "quadrupole_coupling_size_MHz": 4.42, "highest_NQR_line_MHz": 1.29}, "O3": {"Vzz_1e21_V_per_m2": 7.73, "asymmetry": 0.25, "isotope": "17O", "quadrupole_coupling_size_MHz": 4.78, "highest_NQR_line_MHz": 1.42}}}, "structure": {"cell": {"a": 3.899, "c": 7.587}, "sites": [["Ba", "1a", 0, 0, 0], ["Y", "1a", 0, 0, 0.4823], ["Co", "1b", 0.5, 0.5, 0.2537], ["Mn", "1b", 0.5, 0.5, 0.7241], ["O", "1b", 0.5, 0.5, 0.9886], ["O", "2c", 0.5, 0, 0.3067], ["O", "2c", 0.5, 0, 0.6778]], "relaxed_in": "r²SCAN+U (U = 2.3 eV on Co and 1.7 eV on Mn)", "starting_structure": "a calculated one from the Materials Project"}, "ground_state": {"method": "r²SCAN+U", "program": "dft", "energy_above_hull_meV_per_atom": 39, "magnetic_order": "ferrimagnetic", "kind_of_order_is_decided_in_this_method": false}, "notes_on_the_results": {"notes": ["By Löwdin's projections, Co's d orbitals hold 7.22 electrons, and dxy + dx²−y² − (dxz + dyz)/2 − dz² is +0.11, with z along the axis of Vzz. These counts move charge from anions to cations, so they compare only between sites with like neighbours, and to about 0.03 electron. A positive imbalance makes Vzz more positive, but uneven p orbitals, which aren't counted, often outweigh it.", "At Ba, Y, Mn, O1, O2 and O3, a coarser mesh of k-points may change the gradient by up to a quarter, or by 0.04 × 10²¹ V/m² where it is small.", "Where the asymmetry is near 1, Vzz's sign and axis say little.", "The remaining notes are on the crystal's structure and ground state.", "The crystal's relaxation began in space group Cmm2 with 18 atoms in the primitive cell, and ended within 0.03 Å of the higher symmetry of space group P4mm.", "Another structure of this formula, one from the Materials Project in space group P4/nmm, lies 30 meV per atom below the crystal.", "The electrons with a U may settle in several states, and this is the lowest that a search found in this cell.", "The crystal comes out as a metal with its U, which suits insulators: a U favours moments, and an order of charges or orbitals that would open a gap can be missed."]}, "run_times": {"this_property": ["r²SCAN+U single point with electric field gradients, 2 runs (18 atoms, spin-polarised): 2.2 min (392 k-points) and 3.4 min (768 k-points) on 16 vCPUs (AMD EPYC).", "r²SCAN+U single point (18 atoms, 392 k-points, spin-polarised): 3.0 min on 16 vCPUs (AMD EPYC).", "Together these used 2.3 vCPU-hours."]}}